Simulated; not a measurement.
{"formula": "CaAl2C2", "space_group": "P-3m1", "property": "effective masses", "method": {"name": "r²SCAN without spin–orbit coupling or phonons, as the bare bands' conductivity masses, averaged over each edge's carriers at 300 K", "program": "The DFT code and BoltzTraP2 26.3.1", "known_error": "In our tests against HSE06 with spin–orbit coupling, r²SCAN's mean masses were 8% off for the electrons of 12 semiconductors and 13% off for the holes of nine, which were mostly too light."}, "notes": ["A carrier's mass is the harmonic mean over directions.", "The distance to the next band is the least at one k-point, among the states within 0.1 eV of the edge.", "The remaining notes are on the crystal's structure and ground state.", "The gap in r²SCAN is typically 20 to 30% too narrow, by our tests."], "values": {"electron_mass_mₑ": 0.4, "electron_masses_by_direction_mₑ": {"in the ab plane": 0.29, "along c": 1.7}, "electron_density_of_states_mass_mₑ": 1.3, "effective_density_of_conduction_states_at_300_K_per_cm3": 3.8e+19, "conduction_bottom_at": "M", "distance_to_the_next_conduction_band_eV": 2.66, "hole_mass_mₑ": 0.8, "hole_masses_by_direction_mₑ": {"in the ab plane": 0.68, "along c": 1.2}, "hole_density_of_states_mass_mₑ": 1.7, "effective_density_of_valence_states_at_300_K_per_cm3": 5.6e+19, "valence_top_at": "Γ", "distance_to_the_next_valence_band_eV": 0.0}, "structure": {"cell": {"a": 3.461, "c": 6.248}, "sites": [["Ca", "1a", 0, 0, 0], ["Al", "2d", "1/3", "2/3", 0.3651], ["C", "2d", "1/3", "2/3", 0.7108]], "relaxed_in": "r²SCAN", "starting_structure": "a calculated one from the Open Quantum Materials Database"}, "ground_state": {"method": "r²SCAN", "program": "dft", "energy_above_hull_meV_per_atom": 0, "magnetic_order": "none"}, "notes_on_the_results": {"notes": ["Two bands meet at the valence top."]}, "run_times": {"this_property": ["r²SCAN single point with band energies, 5 runs (5 atoms, 196 k-points): from 6 s (bands at 252 k-points) to 9 s (bands at 320 k-points) on 4 vCPUs (AMD EPYC), summing to 40 s.", "BoltzTraP2, band interpolation and Boltzmann transport (5 atoms, 4 bands, 607 irreducible k-points): 14 s on 4 vCPUs (AMD EPYC).", "Together these used 3.6 vCPU-minutes."]}}